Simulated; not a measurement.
{"formula": "DyCuPb", "space_group": "P6_3mc", "property": "surface energy and work function", "of": {"face": "(1 0 -1 0)", "termination": "half a plane of Dy, with CuPb at 1.32 Å beneath it as cut"}, "method": {"name": "r²SCAN on a slab", "program": "our DFT code", "known_error": "In our r²SCAN tests, work functions were 0.2 eV too low on average and up to 0.7 (37 faces of 16 crystals), and five elements' mean surface energies within 21% of measurement; compounds' are untested."}, "notes": ["The surface stress is rough: in our test on one face of a metal, it went from 0.8 to 1.9 N/m with the mesh and the thickness.", "The cut leaves half of one plane on each side, and a face that ends in a whole plane can have very different values.", "The cut breaks 17.8 Dy–Cu (2.92 to 3.59 Å), 17.8 Dy–Pb (3.14 to 3.30 Å), 5.9 Cu–Pb (2.74 Å) and 5.9 Dy–Dy (3.68 Å) bonds per nm², for the two new faces together.", "The slab is bare and stoichiometric. A learned potential (PET-OMat) chose its cut and starting positions, from which r²SCAN relaxed it. A reconstruction may have been missed, and no other thickness was tried.", "The values leave out spin–orbit coupling.", "The remaining notes are on the crystal's structure and ground state.", "A real form can lie above another if it is made at high pressure or temperature. DFT can also misrank two forms, as r²SCAN puts rutile above anatase, and hcp Co above bcc.", "Dy is calculated as trivalent, with its 4f electrons held in the core, so their moment and levels are left out. Its PAW file is pslibrary's, regenerated with an added f projector that was set by agreement with VASP.", "The ground state's values with spin–orbit coupling are our DFT code's without it, plus the changes that VASP finds in r²SCAN, since our DFT code can't add it with our PAW files that hold 4f electrons in the core."], "structure": {"cell": {"a": 4.567, "c": 7.367}, "sites": [["Dy", "2a", 0, 0, 0], ["Cu", "2b", "1/3", "2/3", 0.1693], ["Pb", "2b", "1/3", "2/3", 0.7697]], "relaxed_in": "r²SCAN", "starting_structure": "a calculated one from the Materials Project", "slab": {"atoms": 24, "thickness_A": 15.8, "surface_cell": {"a": 4.57, "b": 7.37, "gamma": 90.0}}}, "values": {"surface_energy_J_per_m2": 1.43, "work_function_eV": 2.63, "tensile_surface_stress_averaged_over_directions_N_per_m": -0.2, "outer_atoms_move_out_from_slab_middle_A": {"Dy": -0.51}}, "ground_state": {"method": "r²SCAN", "program": "our DFT code", "energy_above_hull_meV_per_atom": 27, "magnetic_order_without_4f_moments": "none"}, "notes_on_the_results": {"notes": ["Another cut of this face gives 1.43 J/m².", "The remaining notes are on the crystal's structure and ground state.", "The crystal lies 27 meV per atom above another structure of this formula, one built by analogy with a form of DyAuPb, in space group F-43m."]}, "run_times": {"this_property": ["The learned potential PET-OMat, first guess at the structure, which DFT may not use (6 atoms): 15 s on 4 vCPUs (AMD EPYC).", "The learned potential PET-OMat, screening and relaxations of candidate slabs, 3 runs (at most 112 atoms): from 24 s (1 face) to 3.1 min (12 faces) on 16 vCPUs (AMD EPYC), summing to 4.0 min.", "Our DFT code, r²SCAN relaxation in a fixed cell, 6 runs (cell with vacuum): from 20 s (12 atoms, 64 k-points, 5 steps) to 3.8 min (60 atoms, 16 k-points, 6 steps) on 16 vCPUs (AMD EPYC), summing to 8.5 min.", "Our DFT code, r²SCAN single point, 7 runs: from 32 s (12 atoms, 756 k-points) to 3.7 min (60 atoms, 30 k-points, cell with vacuum) on 16 vCPUs (AMD EPYC), summing to 9.0 min.", "Our DFT code, r²SCAN single point, 4 runs: from 16 s (6 atoms, 1,296 k-points) to 1.9 min (6 atoms, 1,500 k-points) on 4 vCPUs (AMD EPYC), summing to 4.2 min.", "Together these used 6.0 vCPU-hours.", "These runs were for 6 cuts of its faces together."]}}